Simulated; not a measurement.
{"material": "Pt(111) on N-ended Ta₂N(11−21) (ε-Fe₂N structure)", "family": "metal films on ceramics with which they would react", "design": {"metal": "Pt(111)", "substrate": "Ta2N(11-21):N"}, "interface": "Pt(111) on N-ended Ta₂N(11−21) (ε-Fe₂N structure)", "metal_structure": "fcc", "model": "A clean film on a clean face, at 0 K. It is strained to a common cell with at least six of its atoms to a layer, and never to a smaller one or a multiple of that, even where the two lattices match, so it usually meets the face at many different sites. The work of adhesion is the work to part them, or twice the metal's surface energy if that is less. The contact angle follows from it by the Young–Dupré equation.", "method": "r²SCAN+rVV10 with PAW at 450 eV, in the DFT code. The learned potential PET-MAD searched for the face's reconstruction and the film's placing, and DFT relaxed the lowest that it found, with the ceramic's lower half held and the film's outer layers rigid. There is no dipole correction. Each material's crystal and surface energy, and an insulator's band edges, were calculated once beforehand, and aren't among this design's timed runs.", "check_against_measurements": {"summary": "This method failed its check. On 45 pairs that would react, changes in the work of adhesion were 1.3 J/m² from those of liquid drops, mostly read at second hand, where 0.45 was allowed and predicting none gives 0.94. Under half of the large changes had the right sign. The drops' works were divided by 0.78, for temperature. A real drop lies on the products of its reaction, while this film lies on the unreacted crystal. The angle was not scored, and the height and any barrier are unchecked.", "properties": {}}, "warnings": ["This face's ending names its highest atoms, or an ionic crystal's highest cation, which needn't make up its whole outer plane."], "work_of_adhesion_J_per_m2": 3.14, "work_to_part_J_per_m2": 3.14, "work_to_part_before_sides_relax_J_per_m2": 3.98, "work_to_part_by_PET_MAD_J_per_m2": 2.5, "given_back_as_sides_relax_J_per_m2": {"film": 0.18, "ceramic": 0.66}, "contact_angle_degrees": 60, "metal_surface_energy_J_per_m2": 2.1, "ceramic_surface_energy_mean_of_both_faces_J_per_m2": 2.89, "first_layer_above_highest_ceramic_atom_angstrom": 1.73, "first_layer_to_nearest_ceramic_atom": {"Pt–Ta": {"least_angstrom": 2.64, "mean_angstrom": 2.83, "film_atoms": 8, "film_atoms_near_the_least": 6, "near_means_within_angstrom": 0.35}, "Pt–N": {"least_angstrom": 2.0, "mean_angstrom": 2.75, "film_atoms": 8, "film_atoms_near_the_least": 2, "near_means_within_angstrom": 0.35}}, "in_the_top_angstrom_of_a_cell_of_the_bare_face": "4 N and 3 Ta", "area_angstrom2": 51.1, "film_principal_strains": [0.0058, -0.0492], "angle_as_laid_between_film_shortest_in_plane_bond_and_face_shortest_repeat_degrees": 19.3, "k_mesh": [4, 4, 1], "crystals": ["Ta₂N is indexed in P-31m, with a = 5.279 Å, c = 4.921 Å, as DFT relaxed it. It started from the Materials Project's entry mp-1079438, which PET-MAD relaxed first."], "structure_relaxed_by_PET_MAD": {"cell_angstrom": [[7.217, 0.0, 0.0], [1.424, 7.075, 0.0], [0.0, 0.0, 27.93]], "elements": ["Ta", "Ta", "Ta", "N", "Ta", "Ta", "Ta", "N", "N", "Ta", "Ta", "Ta", "N", "Ta", "Ta", "Ta", "N", "N", "Ta", "Ta", "Ta", "N", "Ta", "Ta", "Ta", "N", "N", "Ta", "Ta", "Ta", "N", "Ta", "Ta", "Ta", "N", "N", "Pt", "Pt", "Pt", "Pt", "Pt", "Pt", "Pt", "Pt", "Pt", "Pt", "Pt", "Pt", "Pt", "Pt", "Pt", "Pt", "Pt", "Pt", "Pt", "Pt", "Pt", "Pt", "Pt", "Pt", "Pt", "Pt", "Pt", "Pt", "Pt", "Pt", "Pt", "Pt"], "positions_angstrom": [[5.106, 4.09, 5.674], [3.019, 6.564, 5.656], [6.937, 1.785, 5.663], [1.862, 1.575, 5.519], [2.045, 3.654, 5.948], [3.994, 1.327, 5.938], [7.42, 6.055, 5.875], [7.181, 3.943, 5.5], [3.555, 4.91, 6.831], [1.729, 1.43, 7.822], [7.042, 3.779, 7.852], [5.095, 6.152, 7.803], [7.208, 5.921, 7.96], [5.968, 0.986, 8.215], [2.098, 5.686, 8.199], [4.06, 3.332, 8.212], [3.608, 6.893, 9.187], [7.47, 2.177, 9.187], [7.065, 5.786, 10.156], [3.652, 1.073, 10.221], [1.721, 3.386, 10.2], [3.838, 3.172, 10.398], [4.111, 5.273, 10.495], [5.966, 2.871, 10.593], [0.669, 0.534, 10.503], [7.695, 4.245, 13.619], [5.61, 6.572, 11.53], [3.665, 2.971, 12.621], [1.755, 5.354, 12.625], [5.703, 0.608, 12.609], [0.581, 0.376, 12.583], [0.81, 2.456, 12.798], [2.589, 0.023, 13.084], [5.979, 4.828, 12.786], [4.072, 1.3, 13.606], [3.827, 5.047, 12.593], [7.587, 7.098, 15.314], [9.763, 8.849, 15.386], [7.95, 4.44, 15.59], [12.304, 7.997, 15.569], [11.915, 10.64, 15.348], [10.08, 6.19, 15.364], [14.457, 9.759, 14.825], [12.625, 5.333, 15.358], [6.983, 5.613, 17.836], [9.155, 7.375, 17.793], [8.765, 10.012, 17.792], [11.683, 6.506, 17.799], [11.326, 9.162, 17.841], [9.523, 4.727, 17.825], [13.879, 8.284, 17.787], [13.481, 10.921, 17.732], [6.418, 4.12, 20.163], [8.578, 5.889, 20.163], [8.21, 8.542, 20.163], [11.106, 5.004, 20.163], [10.738, 7.658, 20.163], [10.371, 10.31, 20.163], [13.267, 6.773, 20.163], [12.899, 9.426, 20.163], [7.613, 7.068, 22.43], [9.773, 8.837, 22.43], [7.981, 4.415, 22.43], [12.301, 7.952, 22.43], [11.933, 10.605, 22.43], [10.141, 6.184, 22.43], [14.462, 9.721, 22.43], [12.669, 5.299, 22.43]]}, "structure_relaxed_by_DFT": {"cell_angstrom": [[7.217, 0.0, 0.0], [1.424, 7.075, 0.0], [0.0, 0.0, 27.93]], "elements": ["Ta", "Ta", "Ta", "N", "Ta", "Ta", "Ta", "N", "N", "Ta", "Ta", "Ta", "N", "Ta", "Ta", "Ta", "N", "N", "Ta", "Ta", "Ta", "N", "Ta", "Ta", "Ta", "N", "N", "Ta", "Ta", "Ta", "N", "Ta", "Ta", "Ta", "N", "N", "Pt", "Pt", "Pt", "Pt", "Pt", "Pt", "Pt", "Pt", "Pt", "Pt", "Pt", "Pt", "Pt", "Pt", "Pt", "Pt", "Pt", "Pt", "Pt", "Pt", "Pt", "Pt", "Pt", "Pt", "Pt", "Pt", "Pt", "Pt", "Pt", "Pt", "Pt", "Pt"], "positions_angstrom": [[5.106, 4.09, 5.674], [3.019, 6.564, 5.656], [6.937, 1.785, 5.663], [1.862, 1.575, 5.519], [2.045, 3.654, 5.948], [3.994, 1.327, 5.938], [7.42, 6.055, 5.875], [7.181, 3.943, 5.5], [3.555, 4.91, 6.831], [1.729, 1.43, 7.822], [7.042, 3.779, 7.852], [5.095, 6.152, 7.803], [7.208, 5.921, 7.96], [5.968, 0.986, 8.215], [2.098, 5.686, 8.199], [4.06, 3.332, 8.212], [3.608, 6.893, 9.187], [7.47, 2.177, 9.187], [7.061, 5.794, 10.132], [3.662, 1.074, 10.2], [1.721, 3.398, 10.172], [3.832, 3.186, 10.412], [4.107, 5.29, 10.502], [5.959, 2.895, 10.572], [0.683, 0.537, 10.517], [7.653, 4.238, 13.598], [5.621, 6.574, 11.515], [3.672, 2.981, 12.614], [1.788, 5.388, 12.787], [5.706, 0.611, 12.559], [0.606, 0.381, 12.58], [0.805, 2.463, 12.787], [2.608, 0.065, 13.042], [5.957, 4.844, 12.782], [4.079, 1.293, 13.558], [3.825, 5.087, 12.567], [7.601, 7.113, 15.222], [9.788, 8.862, 15.349], [7.912, 4.445, 15.571], [12.358, 8.082, 15.527], [11.885, 10.693, 15.215], [10.081, 6.225, 15.324], [14.464, 9.811, 15.094], [12.6, 5.404, 15.297], [6.956, 5.665, 17.787], [9.124, 7.409, 17.731], [8.738, 10.048, 17.772], [11.651, 6.534, 17.746], [11.288, 9.198, 17.784], [9.505, 4.764, 17.766], [13.846, 8.321, 17.763], [13.446, 10.955, 17.661], [6.358, 4.187, 20.093], [8.518, 5.955, 20.093], [8.15, 8.608, 20.093], [11.046, 5.071, 20.093], [10.678, 7.724, 20.093], [10.31, 10.377, 20.093], [13.206, 6.84, 20.093], [12.838, 9.493, 20.093], [7.552, 7.134, 22.359], [9.713, 8.903, 22.359], [7.92, 4.481, 22.359], [12.241, 8.019, 22.359], [11.873, 10.672, 22.359], [10.081, 6.25, 22.359], [14.401, 9.787, 22.359], [12.609, 5.366, 22.359]]}, "notes_on_the_results": {"warnings": ["By PET-MAD's energies of known phases, these two would react, by 0.45 eV an atom. This is their contact before any new phase has grown."]}, "run_times": ["search of a film's placings with PET-MAD (68 atoms): 86 s on 16 vCPUs (AMD EPYC).", "r²SCAN+rVV10 relaxation of a slab, 5 runs (32 to 68 atoms): 97 to 557 s each on 16 vCPUs (Intel Xeon)."]}